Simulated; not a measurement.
{"formula": "CaTe2", "space_group": "Pa-3", "property": "point defect", "of": {"defect": "Br on Te's site"}, "method": {"name": "r²SCAN+rVV10 supercell at one k-point, searched from several starting structures in PBEsol, corrected for its size, and set against HSE06's band edges", "program": "VASP 6.6.1, with our DFT code for the band edges and the permittivity, and pydefect 0.10.1 for the correction"}, "notes": ["Charges from +1 to −1 were calculated, in a supercell of 48 atoms whose images lie 13.0 Å apart. There, at one mean-value k-point, away from Γ, VASP relaxed twelve defect structures with PBEsol, and then, with r²SCAN+rVV10, the best at each charge that the defect held. A relaxation stops, often at its first step in the second functional, once it is predicted to gain under 4 meV more in the first or 8 meV in the second, and that gain is counted. One that runs out of steps may have up to 50 meV left. The size correction (after Kumagai and Oba) uses a static permittivity of 8.9.", "The remaining notes are on the crystal's structure and ground state.", "The gap in r²SCAN+rVV10 is typically 20 to 30% too narrow, by our tests.", "With spin–orbit coupling a gap in r²SCAN+rVV10 is usually too narrow, so it needn't be nearer the real one than the gap without."], "caution": "Some of these results are doubtful; see the notes after them.", "structure": {"cell": {"a": 7.522}, "sites": [["Ca", "4a", 0, 0, 0], ["Te", "8c", 0.3937, 0.3937, 0.3937]], "relaxed_in": "r²SCAN+rVV10", "starting_structure": "a guess, made by putting other elements into another crystal's structure, and relaxing or resizing it with learned potentials"}, "values": {"host_band_gap_eV": 2.59, "stable_charges": [1, 0, -1], "transition_levels": [{"charges": "+1/0", "above_valence_band_eV": 0.79, "below_conduction_band_eV": 1.8}, {"charges": "0/-1", "above_valence_band_eV": 1.23, "below_conduction_band_eV": 1.36}], "formation_energy_with_fermi_level_at_valence_band_top_eV": {"+1": 0.01, "0": 0.81, "-1": 2.04}, "formation_energy_with_fermi_level_in_mid_gap_eV": 0.74, "growth_for_these_energies": {"favours_the_defect": "most", "chemical_potentials_from_elements_at_0_K_eV": {"Br": -1.51, "Te": 0.0}, "in_equilibrium_with": ["the phases into which the crystal would decompose, in its place", "elemental Te", "solid CaTe from the Materials Project", "solid CaBr₂ from the Materials Project"]}, "unpaired_electrons": {"+1": 0, "0": 1, "-1": 0}, "capture_of_a_carrier": {"charge_before": 0, "captures": "electron", "zero_phonon_line_eV": 1.36, "relaxation_energy_eV": 0.38, "mean_phonon_energy_meV": 14, "huang_rhys_factor": 26.5, "classical_barrier_to_nonradiative_capture_eV": 0.63, "emission_peak_if_radiative_eV": 0.98, "emission_width_at_300_K_eV": 0.33}}, "ground_state": {"method": "r²SCAN+rVV10", "program": "our DFT code", "energy_above_hull_meV_per_atom": 86, "magnetic_order": "none"}, "notes_on_the_results": {"notes": ["Aligned by the mean electrostatic potential, HSE06's valence-band top lies 0.31 eV below r²SCAN+rVV10's, and its conduction-band bottom 0.26 eV above r²SCAN+rVV10's, whose gap is 2.02 eV with the supercell's settings. These values leave out spin–orbit coupling, which narrows the ground state's gap by 0.12 eV. Unless it is said below, a deep level stays put while those edges move, so its depth changes by that edge's shift.", "At a charge of +1, it has 3 Ca at 2.96 to 2.98 Å and 1 Te at 3.43 Å, where Te had 1 Te at 2.77 Å and 3 Ca at 3.17 Å, and one Te atom has moved 0.9 Å towards the defect's site. At a charge of 0, with one unpaired electron and 71% of the atoms' spin on one Te, it has 3 Ca at 2.94 Å and 1 Te at 3.50 Å, where Te had 1 Te at 2.77 Å and 3 Ca at 3.17 Å, and lies 0.4 Å off the site. At a charge of −1, it has 3 Ca at 2.89 Å, where Te had 1 Te at 2.77 Å and 3 Ca at 3.17 Å (of which 1 Te is now 3.74 Å away), and lies 1.0 Å off the site.", "These energies put the crystal 86 meV per atom above its competing phases of other formulas, so it is taken as level with them, which narrows the chemical potentials' range or fixes them.", "At a charge of 0 the defect can capture an electron from the conduction-band bottom, which frees 1.36 eV. The atoms then move, by 8.4 amu^½ Å in mass-weighted distance, and give 0.38 eV to phonons, so the emission peaks at 0.98 eV. Of that relaxation, 0.06 eV is the correction for the cell's size, mostly for the ions' polarisation beyond it. The motion and its forces are only those within the cell. By the forces that set off that motion, the phonons' mean energy is 14 meV, and so the Huang–Rhys factor is 26. That makes the band 0.17 eV wide at half its height in the cold, and 0.33 eV at 300 K. The two states' parabolas cross 0.63 eV up, which is the classical barrier to capture without light. Any error in HSE06's gap passes into these energies. Stiff modes rule the phonons' mean energy, so the Huang–Rhys factor is a lower bound. The electron is taken from its band's edge, though by this method it first traps itself in this crystal, by 0.52 eV, which would lower the zero-phonon line by as much. In our tests in GaN, this method's emission peaks were 0.15 to 0.9 eV too low.", "Br₂ is taken as no richer than at 1000 K and 1 bar, and all else is at 0 K. With the Fermi level less than 0.55 eV below the conduction-band bottom its energy is below zero, so it would form until it had pushed the Fermi level back. No growth is in equilibrium with so unstable a crystal. Its own atoms' chemical potentials are on average 0.09 eV higher than those that are used, and one element's may be many times that, which would shift the formation energies, but not the levels.", "Only the nearest neighbours are listed, so longer bonds may be left out. HSE06 often makes so wide a gap too narrow, by a few tenths of an eV or, in the widest, by over 2 eV, so levels may lie further from one edge or both than is given, and one just inside the true gap may be missed. The edges' error also passes into the formation energies of charged states, and of those with a shallow or localised carrier.", "The remaining notes are on the crystal's structure and ground state.", "Another structure of this formula, one built by analogy with a form of BaTe₂, in space group I4/mcm, lies 40 meV per atom below the crystal."], "on_the_method": {"known_error": "Twenty donors' levels were 0.15 eV from measured ones on average, but the seven deeper than 0.1 eV were 0.4 off and the worst 1.4; formation energies were 0.5 eV off for Schottky and Frenkel pairs, nearly all in halides, and a like calculation of neutral oxygen vacancies was 0.8 eV off."}}, "run_times": {"this_property": ["Our DFT code, r²SCAN single point, 2 runs (12 atoms): 3 s (3×3×3 k-mesh) and 4 s (5×5×5 k-mesh) on 4 vCPUs (AMD EPYC).", "Our DFT code, r²SCAN single point with band energies, 4 runs (12 atoms): from 5 s (3×3×3 k-mesh, bands at 17 k-points) to 7 s (54 k-points, bands at 4 k-points) on 4 vCPUs, summing to 25 s.", "Our DFT code, HSE06 single point with band energies (12 atoms, 3×3×3 k-mesh, bands at 3 k-points): 71 s on 16 vCPUs (Intel Xeon).", "Our DFT code, r²SCAN DFPT Γ-point phonons, permittivity and Born charges with their ground state (12 atoms, 32 k-points, further k-points of its own for the field's response): 58 s on 16 vCPUs (Intel Xeon).", "pydefect, finite-size charge corrections, 13 runs: 1 to 3 s each on 4 vCPUs (AMD EPYC), summing to 34 s.", "Its runs, timed or not, include those on the perfect crystal, and any on an element, but not those behind its hull of competing phases."]}}